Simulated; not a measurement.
{"formula": "GaPSe2S2", "space_group": "P1", "property": "dielectric response", "method": {"name": "r²SCAN perturbation theory for the field, and r²SCAN+rVV10 finite displacements for the vibrations, at 0 K", "program": "dft", "known_error": "In our tests against measurements, in r²SCAN, electronic permittivities of main-group and closed-shell compounds were typically 4% too high (65 crystals), and static ones under 20 were 4% off (85, mostly measured at room temperature)."}, "notes": ["The indices and the reflectance, at normal incidence, hold well below the gap and above the vibrations, and the polarisability is by Clausius and Mossotti's relation. A single permittivity is a mean over directions, and the single index and the reflectance follow from the mean electronic permittivity. The principal indices are listed lowest first, and the birefringence is their spread.", "Tensors have x along a and y in the plane of a and b, and a Born tensor is that of the atom at its site's listed position, with a row for each direction of the field. An element's sites are numbered in the structure's order.", "The listed frequencies are harmonic, at Γ and transverse, with each degenerate set given once. Stability away from Γ wasn't calculated.", "The static permittivity is for a cell that keeps its shape, so it leaves out any part from a piezoelectric strain.", "The remaining notes are on the crystal's structure and ground state.", "The gap in r²SCAN+rVV10 is typically 20 to 30% too narrow, by our tests."], "structure": {"cell": {"a": 5.628, "b": 5.631, "c": 5.941, "alpha": 117, "beta": 117.19, "gamma": 90.33}, "sites": [["Ga", "1a", 0, 0, 0], ["P", "1a", 0.2349, 0.7563, 0.4998], ["Se", "1a", 0.3641, 0.4119, 0.2489], ["Se", "1a", 0.5903, 0.123, 0.7521], ["S", "1a", 0.1395, 0.6455, 0.7394], ["S", "1a", 0.897, 0.8554, 0.2585]], "relaxed_in": "r²SCAN+rVV10", "starting_structure": "a calculated one from the Open Quantum Materials Database"}, "values": {"static_permittivity": 8.73, "electronic_permittivity": 6.01, "ionic_permittivity": 2.71, "refractive_index": 2.45, "principal_refractive_indices": [2.406, 2.435, 2.515], "birefringence": 0.109, "reflectance_below_the_gap": 0.177, "electronic_polarisability_Å3_per_formula_unit": 21.5, "static_permittivity_tensor": [[8.37, -0.13, 0.06], [-0.13, 8.23, 0.31], [0.06, 0.31, 9.59]], "electronic_permittivity_tensor": [[5.96, -0.05, -0.09], [-0.05, 5.88, 0.19], [-0.09, 0.19, 6.21]], "born_charges_e": [{"site": "Ga", "mean": 2.76, "tensor": [[2.72, -0.94, 0.07], [0.9, 2.73, -0.05], [0.03, 0.05, 2.82]]}, {"site": "P", "mean": 2.81, "tensor": [[2.74, 1.11, -0.02], [-1.1, 2.76, 0.03], [0.16, 0.05, 2.94]]}, {"site": "Se1", "mean": -1.11, "tensor": [[-0.61, 0.02, -0.19], [0, -1.62, -0.47], [-0.26, -0.58, -1.12]]}, {"site": "Se2", "mean": -1.25, "tensor": [[-1.63, -0.08, -0.44], [0.03, -0.8, -0.18], [-0.5, -0.17, -1.32]]}, {"site": "S1", "mean": -1.58, "tensor": [[-2.0, -0.19, 0.81], [-0.07, -1.12, -0.04], [0.81, -0.07, -1.61]]}, {"site": "S2", "mean": -1.63, "tensor": [[-1.22, 0.09, -0.22], [0.24, -1.96, 0.72], [-0.23, 0.72, -1.71]]}], "infrared_active_frequencies_cm-1": [76, 81, 133, 135, 163, 164, 212, 222, 244, 285, 331, 348, 418, 504, 522], "permittivity_that_each_adds": [0.27, 0.23, 0.33, 0.23, 0.07, 0.2, 0.07, 0.02, 0.25, 0.12, 0.2, 0.15, 0.22, 0.17, 0.17], "other_optical_frequencies_cm-1": [], "highest_polar_longitudinal_frequency_cm-1": 547}, "ground_state": {"method": "r²SCAN+rVV10", "program": "dft", "energy_above_hull_meV_per_atom": 2, "magnetic_order": "none"}, "notes_on_the_results": {"notes": ["Of the 2.71 that the ions add to the mean permittivity, 0.33 comes from the vibration at 133 cm⁻¹ (kinetic energy 34% S, 34% Se and 29% Ga), 0.27 from that at 76 cm⁻¹ (77% Se and 14% S) and 0.25 from that at 244 cm⁻¹ (56% Se and 37% Ga). The polar vibrations' mean frequency, weighted by what each adds and taken over inverse squares, is 141 cm⁻¹.", "The lowest optical vibration's kinetic energy is 77% Se and 14% S, and the highest one's 59% P and 40% S."]}, "run_times": {"this_property": ["r²SCAN+rVV10 finite-difference Γ-point phonons with their ground state (6 atoms, 120 k-points): 2.1 min on 16 vCPUs (Intel Xeon).", "r²SCAN DFPT permittivity and Born charges with their ground state (6 atoms, 120 k-points, further k-points of its own for the field's response): 19 s on 16 vCPUs (Intel Xeon).", "Together these used 38 vCPU-minutes."]}}